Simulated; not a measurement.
{"formula": "CrMn2Ni9", "space_group": "P4/mmm", "property": "magnetic ground state among collinear orders", "method": {"name": "r²SCAN", "program": "dft", "known_error": "On metals of V to Ni other than oxides and halides in our tests, it told rightly whether a magnet has a net moment or is an antiferromagnet in 82 of 96, made strong magnets' net moments 14% too large on average, and gave moments to 13 of 22 that have no magnetic order. Its competing phases and elements may have used any of our builds. Put on one zero, their energies agreed within 0.13 meV per atom in nine of ten, but about one magnetic run in fifty ended in another state."}, "notes": ["The moments are spins alone, and a site's is that within a sphere whose radius is about 0.4 of its atom's shortest bond.", "A label such as Ni1 counts that element's sites, in the structure's order.", "Moments that are too large can reverse the polarisation's sign, as they do in iron.", "r²SCAN puts the magnetic metals Cr, Fe and Co too low in energy beside many of their compounds, so one that has been made can seem unstable, most of all where that element is among its competing phases.", "In our tests r²SCAN made most magnetic metals' net moments too large, a few by over half. A weak moment can be several times too large, and even a large one may not be real."], "caution": "Some of these results are doubtful; see the notes after them.", "structure": {"cell": {"a": 3.537, "c": 10.642}, "sites": [["Cr", "1a", 0, 0, 0], ["Mn", "2g", 0, 0, 0.3333], ["Ni", "1c", 0.5, 0.5, 0], ["Ni", "2e", 0, 0.5, 0.5], ["Ni", "2h", 0.5, 0.5, 0.3325], ["Ni", "4i", 0, 0.5, 0.1646]], "relaxed_in": "r²SCAN", "starting_structure": "a calculated one from the Alexandria database"}, "values": {"magnetic_order": "ferromagnetic", "kind_of_order_is_decided_in_this_method": true, "net_moment_μB_per_formula_unit": 14.55, "magnetisation_T": 1.27, "site_moments_μB": {"Cr": 2.3, "Mn": 3.56, "Ni1": 0.46, "Ni2": 0.74, "Ni3": 0.73, "Ni4": 0.53}, "spin_polarisation_at_fermi_level_percent": -5, "list_of_orders": [{"order": "parallel spins", "energy_meV_per_magnetic_atom": 0}, {"order": "Cr opposed to Mn (spins opposed in none of the Cr–Cr pairs at 3.54 Å, none of the Mn–Mn pairs at 3.54 Å and all of the Cr–Mn pairs at 3.55 Å)", "energy_meV_per_magnetic_atom": 25}, {"order": "spins opposed in none of the Cr–Cr pairs at 3.54 Å, 1/10 of the Mn–Mn pairs at 3.54 Å and half of the Cr–Mn pairs at 3.55 Å", "energy_meV_per_magnetic_atom": 33}, {"order": "spins opposed in all of the Cr–Cr pairs at 3.54 Å, 4/5 of the Mn–Mn pairs at 3.54 Å and all of the Cr–Mn pairs at 3.55 Å", "energy_meV_per_magnetic_atom": 71}]}, "ground_state": {"method": "r²SCAN", "program": "dft", "energy_above_hull_meV_per_atom": 10}, "notes_on_the_results": {"notes": ["By their coarse meshes of k-points, the list's energies can be several meV off.", "The polarisation is averaged over about 0.1 eV, and is negative since it favours the minority spin.", "This is the lowest state found from 15 collinear starts. The list's distances and energies, per magnetic atom, are from rougher runs with fewer k-points, on the structure relaxed from parallel spins. With the two compared states relaxed and with the full k-points, the best other state lies 25 meV per magnetic atom higher. The list leaves out further states, from +33 up. The atoms that count as magnetic here are all of the Cr, all of the Mn and 8/9 of the Ni."]}}